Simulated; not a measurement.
{"formula": "CsTl2BrF2", "space_group": "P2_1/m", "property": "band gap", "method": {"name": "HSE06, without phonons or spin–orbit coupling, but for the values that name the coupling", "program": "dft", "known_error": "In our tests on ten halides of Tl or Pb, HSE06 without spin–orbit coupling missed the measured gap by 0.3 eV on average, either way."}, "notes": ["HSE06's band edges were sought on its k-mesh, at points where the ground state's bands lie at or near their edges, and where its own levels pointed to a narrower gap. So a place that symmetry doesn't fix is usually taken from those bands, and is only rough.", "The change that spin–orbit coupling makes to the gap is from HSE06 made self-consistent with it.", "In our tests on five halides of Tl or Pb, HSE06's gap with the coupling was 0.4 to 1.0 eV narrower than the measured one.", "Coordinates of k are in the reciprocal axes of the conventional cell."], "structure": {"cell": {"a": 7.344, "b": 6.288, "c": 7.794, "beta": 105.05}, "sites": [["Cs", "2e", 0.1882, 0.25, 0.4553], ["Tl", "2e", 0.088, 0.25, 0.9578], ["Tl", "2e", 0.5994, 0.25, 0.1448], ["Br", "2e", 0.6657, 0.25, 0.7492], ["F", "4f", 0.1451, 0.5085, 0.7517]], "relaxed_in": "r²SCAN+rVV10", "starting_structure": "a calculated one from the Alexandria database"}, "values": {"band_gap_eV": 4.05, "gap_type": "indirect", "valence_top_at": "zone-boundary point k = (0.5, 0, −0.5)", "conduction_bottom_at": "near k = (0, 0.22, 0.5)", "least_direct_gap_eV": 4.26, "least_direct_gap_at": "near k = (0.07, 0.21, −0.48)", "band_gap_with_spin_orbit_eV": 3.89, "least_direct_gap_with_spin_orbit_eV": 4.09}, "ground_state": {"method": "r²SCAN+rVV10", "program": "dft", "energy_above_hull_meV_per_atom": 35, "band_gap_eV": 3.61, "band_gap_with_spin_orbit_eV": 3.43, "magnetic_order": "none"}, "run_times": {"this_property": ["HSE06 single point with band energies, 2 runs (12 atoms, 18 k-points): 10 s (bands at 8 k-points) and 22 s (bands at 3 k-points) on 16 vCPUs.", "HSE06+SOC single point with band energies (12 atoms, 18 k-points, bands at 3 k-points): 2.0 min on 16 vCPUs (Intel Xeon).", "Together these used 41 vCPU-minutes."]}}